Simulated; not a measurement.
{"formula": "Sr8NiPd2", "space_group": "C2/m", "property": "Bader charges", "method": {"name": "r²SCAN+rVV10, with Bader's analysis of the density", "program": "our DFT code", "known_error": "In our tests on over 100 crystals, our DFT code's and VASP's mean charges of an element differed by 0.01 e in the median, and by about 0.3 e at most, in perchlorates, where our DFT code's match a calculation with all the electrons."}, "notes": ["Sites are numbered by element in the order of the structure's list, and are given only where an element's atoms differ by 0.05 e or more.", "A Bader charge is not an oxidation state: in a salt it's usually smaller, and in an alloy it also counts how the atoms share the space.", "Our own script averages the atoms' charges, and gives any maximum of the density on a bond between two like atoms of a non-metal or metalloid to those atoms."], "caution": "Some of these results are doubtful; see the notes after them.", "structure": {"cell": {"a": 14.24, "b": 7.874, "c": 8.054, "beta": 89.67}, "sites": [["Sr", "4i", 0.1982, 0, 0.1159], ["Sr", "4i", 0.2881, 0, 0.6031], ["Sr", "8j", 0.0374, 0.2411, 0.7428], ["Ni", "2a", 0, 0, 0], ["Pd", "4i", 0.0959, 0, 0.4513]], "relaxed_in": "r²SCAN+rVV10", "starting_structure": "a calculated one from the Alexandria database"}, "values": {"mean_charges_e": null}, "ground_state": {"method": "r²SCAN+rVV10", "program": "our DFT code", "energy_above_hull_meV_per_atom": 105, "magnetic_order": "ferromagnetic", "kind_of_order_is_decided_in_this_method": false}, "notes_on_the_results": {"notes": ["A run for this analysis departs from the ground state's: a moment differs by 0.38 μB. So one of the two isn't converged, or they are in different states. For that reason its figures, which follow, don't count as the crystal's values.", "Bader charges, in e, as each element's mean: Sr +0.79, Ni −2.28 and Pd −2.01.", "Where an element's atoms differ, their charges by site are: Sr1 +0.85, Sr2 +0.73 and Sr3 +0.79.", "The atoms' regions have mean volumes, in Å³, of: Sr 37.9, Ni 52.3 and Pd 48.1.", "The remaining notes are on the crystal's structure and ground state.", "The magnetic order is undecided, since no order with opposed spins was tried. DFT often gives a metal weak moments that the real one lacks, so this one's may not be real."]}, "run_times": {"this_property": ["Our DFT code, r²SCAN+rVV10 single point with Bader charges (11 atoms, 200 k-points, spin-polarised): 4.3 min on 16 vCPUs (AMD EPYC)."]}}